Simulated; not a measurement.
{"formula": "Li2SrThF8", "space_group": "I-4", "property": "spin–orbit splittings at the band edges", "method": {"name": "r²SCAN with spin–orbit coupling", "program": "dft", "known_error": "In our tests on 11 semiconductors with no atom heavier than tellurium, r²SCAN's split-off energies were typically 5% under the measured ones (in Carrier and Wei, arXiv:cond-mat/0403409), while its gaps are usually too narrow, and its spin splittings have had only one test against measurement (Sakano et al., arXiv:1205.3005)."}, "notes": ["The bands, and so the gap, were made self-consistent with spin–orbit coupling, with no atom moved.", "Coordinates of k are in the reciprocal axes of the conventional cell.", "The remaining notes are on the crystal's structure and ground state.", "The gap of a halide in r²SCAN is typically 25 to 35% too narrow, by our tests.", "With spin–orbit coupling a gap in r²SCAN is usually too narrow, so it needn't be nearer the real one than the gap without."], "values": {"r²SCAN_gap_without_the_coupling_eV": 7.86, "r²SCAN_gap_with_the_coupling_eV": 7.62, "valence_top_at": "near k = (0.1, 0.04, 0.02)", "conduction_bottom_at": "near k = (0.29, 0.33, 0.04)", "valence_spin_splitting_meV": 28, "valence_spin_splitting_coefficient_α_eV_Å": 0.1, "conduction_spin_splitting_meV": 44}, "structure": {"cell": {"a": 5.301, "c": 11.547}, "sites": [["Li", "2a", 0, 0, 0], ["Li", "2c", 0, 0.5, 0.25], ["Sr", "2b", 0, 0, 0.5], ["Th", "2d", 0, 0.5, 0.75], ["F", "8g", 0.1416, 0.2707, 0.9132], ["F", "8g", 0.1596, 0.7767, 0.3227]], "relaxed_in": "r²SCAN", "starting_structure": "a calculated one from the Alexandria database"}, "ground_state": {"method": "r²SCAN", "program": "dft", "energy_above_hull_meV_per_atom": 16, "magnetic_order": "none"}, "notes_on_the_results": {"notes": ["Without the coupling, the conduction edge at the zone-boundary point k = (0.5, 0.5, 0.5) has three levels within 107 meV. With it, the second pair of levels there lies 67 meV higher than the first, and the third 182 meV higher. The closest fit to one threefold level has a split-off energy of 125 meV, with the reverse of the coupling's sign in p orbitals. That doesn't count as a value, since they may be unrelated f levels of Th.", "Without the coupling, the valence edge isn't a threefold level that lies clear of the other bands, so it gets no split-off energy.", "Spins at the valence edge: the band's two branches lie 28 meV apart. The edge lies 0.134 Å⁻¹ from Γ, where time reversal makes them meet, and 4.6 meV higher than the band there. Near Γ they part by 2αk, with a linear coefficient α of 0.10 eV Å across [0 0 1] and next to nothing along it. The spins turn the opposite way to k as k goes round the point, in Dresselhaus's pattern. Their component along any one axis makes up at most 50% of their squared length, with each direction of k weighted by its splitting squared. Rashba's pattern makes up 0% of the spins' squared length, with the same weights.", "Spins at the conduction edge: the band's two branches lie 44 meV apart. The edge is a valley away from the k-points at which time reversal makes them meet, so it has no linear coefficient. Of such points the band comes nearest to the edge at the zone-boundary point k = (0.5, 0.5, 0), 19 meV higher, near which its branches part by 2αk, with α of 0.09 eV Å roughly along [3 2 0], under 0.05 roughly along [2 −3 0], and next to nothing at right angles to both."]}, "run_times": {"this_property": ["r²SCAN+SOC single point with band energies (12 atoms, 75 k-points, with a search for the band edges over many further k-points): 16 s on 16 vCPUs (AMD EPYC)."]}}